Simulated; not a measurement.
{"formula": "Ni(OH)F", "space_group": "R3m", "property": "magnetic ground state among collinear orders", "method": {"name": "r²SCAN+U+rVV10 (U = 2.4 eV on Ni)", "program": "dft", "known_error": "On oxides and halides with a U in our tests, it told rightly whether a magnet has a net moment or is an antiferromagnet in 158 of 184, missed measured ordered moments by 0.3 μB on average, and gave an order to 10 of 11 that really have none. Its competing phases and elements may have used any of our builds. Put on one zero, their energies agreed within 0.13 meV per atom in nine of ten, but about one magnetic run in fifty ended in another state."}, "notes": ["The moments are spins alone, and a site's is that within a sphere whose radius is about 0.4 of its atom's shortest bond.", "In our tests on oxides of divalent Mn or Ni, the gap in r²SCAN with a U was mostly too narrow, by up to 1.8 eV."], "caution": "Some of these results are doubtful; see the notes after them.", "values": {"magnetic_order": "antiferromagnetic", "kind_of_order_is_decided_in_this_method": false, "net_moment_μB_per_formula_unit": 0.0, "site_moments_μB": {"Ni": [1.71, -1.71], "O": [0.07, -0.07], "F": [0.07, -0.07]}, "list_of_orders": [{"order": "the ground state's order (spins opposed in none of the Ni–Ni pairs at 3.07 Å and all at 5.04 Å)", "energy_meV_per_magnetic_atom": -0.5}, {"order": "spins opposed in none of the Ni–Ni pairs at 3.07 Å and half at 5.04 Å", "energy_meV_per_magnetic_atom": -0.2}, {"order": "parallel spins", "energy_meV_per_magnetic_atom": 0}, {"order": "spins opposed in 1/3 of the Ni–Ni pairs at 3.07 Å and 5/6 at 5.04 Å", "energy_meV_per_magnetic_atom": 1.5}]}, "structure": {"cell": {"a": 3.069, "c": 14.166}, "sites": [["Ni", "3a", 0, 0, 0], ["O", "3a", 0, 0, 0.3979], ["H", "3a", 0, 0, 0.4667], ["F", "3a", 0, 0, 0.5876]], "relaxed_in": "r²SCAN+U+rVV10 (U = 2.4 eV on Ni)", "starting_structure": "a calculated one from the Alexandria database"}, "ground_state": {"method": "r²SCAN+U+rVV10", "program": "dft", "energy_above_hull_meV_per_atom": 17}, "notes_on_the_results": {"notes": ["By their coarse meshes of k-points, the list's energies can be several meV off.", "The crystal lies 17 meV per atom above another structure of this formula, one from our own calculations in space group Pmn2_1.", "The magnetic order is undecided, since the lowest states are too close to rank with confidence. One of them has a net moment of 2.0 μB per formula unit, and the values are for another. Spins are parallel out to 3.07 Å, and opposed in all of the Ni–Ni pairs at 5.04 Å and in none at 5.32 Å. The spins form alternating (001) layers, 4.7 Å apart.", "This is the lowest state found from ten collinear starts. The list's distances and energies, per Ni, are from rougher runs with fewer k-points, on the structure relaxed from parallel spins. With the two compared states relaxed and with the full k-points, this state lies 0.5 meV per Ni below parallel spins. The gap depends on the order: in r²SCAN+U+rVV10 and on the same k-points, another state, with a net moment of 2.0 μB per formula unit, has a gap that is 0.16 eV narrower. In the rougher runs, an opposed order at +1.8 meV per Ni has a gap in r²SCAN+U+rVV10 that is 0.21 eV wider than parallel spins'. The list leaves out further states, from +1.8 up."]}}